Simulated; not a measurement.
{"formula": "FePtTe4", "space_group": "P2/m", "property": "altermagnetism and spin splitting", "method": {"name": "r²SCAN+rVV10", "program": "dft", "known_error": "Its classing of a given order agreed with a second analysis for all 137 antiferromagnets in our tests, so it is as sure as the calculated order and structure."}, "notes": ["In the calculated order, spins are opposed in all of the Fe–Fe pairs at 3.95 Å and in none at 5.47 Å. The real crystal's pattern can be another.", "The values leave out spin–orbit coupling.", "The remaining notes are on the crystal's structure and ground state.", "r²SCAN+rVV10 can give a metal moments that are too large, or that the real one lacks, and can choose the wrong order."], "caution": "The crystal's structure or ground state is in some doubt; see the notes after the results.", "structure": {"cell": {"a": 5.472, "b": 3.951, "c": 6.856, "beta": 89.61}, "sites": [["Fe", "1a", 0, 0, 0], ["Pt", "1f", 0, 0.5, 0.5], ["Te", "2m", 0.2534, 0, 0.3273], ["Te", "2n", 0.2472, 0.5, 0.8395]], "relaxed_in": "r²SCAN+rVV10", "starting_structure": "a calculated one from the Alexandria database"}, "values": {"is_altermagnet": false, "largest_spin_moment_within_a_sphere_μB": 2.25}, "ground_state": {"method": "r²SCAN+rVV10", "program": "dft", "energy_above_hull_meV_per_atom": 47, "magnetic_order": "antiferromagnetic", "kind_of_order_is_decided_in_this_method": false}, "notes_on_the_results": {"notes": ["It isn't an altermagnet, since a translation takes one spin's atoms to the other's, which makes the two spins' bands the same at every k-point. None of the orders that were searched is one.", "The remaining notes are on the crystal's structure and ground state.", "The magnetic order is undecided, since the lowest states are too close to rank with confidence."]}}